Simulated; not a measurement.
{"formula": "TlAgBaF6", "space_group": "P312", "property": "Bader charges", "method": {"name": "r²SCAN, with Bader's analysis of the density", "program": "our DFT code", "known_error": "In our tests on over 100 crystals, our DFT code's and VASP's mean charges of an element differed by 0.01 e in the median, and by about 0.3 e at most, in perchlorates, where our DFT code's match a calculation with all the electrons."}, "notes": ["A Bader charge is not an oxidation state: in a salt it's usually smaller, and in an alloy it also counts how the atoms share the space.", "Our own script averages the atoms' charges, and gives any maximum of the density on a bond between two like atoms of a non-metal or metalloid to those atoms.", "The values leave out spin–orbit coupling.", "The remaining notes are on the crystal's structure and ground state.", "r²SCAN puts Cu's and Ag's filled d levels too high, so such a compound's gap is typically 1 to 2 eV too narrow, and can close."], "values": {"mean_charges_e": {"Tl": 1.93, "Ag": 0.78, "Ba": 1.76, "F": -0.75}, "mean_basin_volumes_Å3": {"Tl": 15.0, "Ag": 20.6, "Ba": 27.1, "F": 17.5}}, "structure": {"cell": {"a": 6.034, "c": 5.486}, "sites": [["Tl", "1a", 0, 0, 0], ["Ag", "1c", "1/3", "2/3", 0], ["Ba", "1f", "2/3", "1/3", 0.5], ["F", "6l", 0.2998, 0.0013, 0.779]], "relaxed_in": "r²SCAN", "starting_structure": "a calculated one from the Alexandria database"}, "ground_state": {"method": "r²SCAN", "program": "our DFT code", "energy_above_hull_meV_per_atom": 78, "magnetic_order": "none"}, "notes_on_the_results": {"notes": ["The basins leave out 3% of the cell, where the density is under 0.001 electrons per bohr³."]}, "run_times": {"this_property": ["Our DFT code, r²SCAN single point with Bader charges (9 atoms, 252 k-points): 13 s on 4 vCPUs (Intel Xeon)."]}}